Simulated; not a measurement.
{"formula": "Pd8AlP2", "space_group": "C2/m", "property": "optical response and colour of a metal", "method": {"name": "r²SCAN", "program": "dft", "known_error": "In our tests on 21 metals, its reflectance near 633 nm missed the measured one by 4 percentage points in the median, but by 19 to 28 in copper, TiN and AuAl₂, and in an earlier test by 38 in VN."}, "notes": ["The spectrum is that of independent particles, without local fields or spin–orbit coupling. The free electrons' damping isn't calculated, but taken as 0.1 eV. The transitions between bands are smeared by 0.1 eV, and their lifetimes, which would smooth peaks and dips, are left out.", "A reflectance is a flat surface's at normal incidence, and the colour is that of its mirror reflection in daylight. They and ε are means over polarisations. The film is free-standing and has that mean ε, and the sunlight is AM1.5G. The sphere is far smaller than the wavelength, and a value for a range is a mean over photon energy.", "The lowest plasmon is taken as the first energy at which ε₁ rises through zero with an ε₂ under 2, or under 5 if that zero is sharp. The strongest peak of energy loss can lie far higher. Over 8 eV ε₁ often grazes zero, so the plasmon can be many eV wide, and another zero could have counted. Its energy hasn't been tested against measurement."], "values": {"unscreened_plasma_energy_of_free_electrons_eV": 3.93, "least_unscreened_plasma_energy_over_polarisations_eV": 3.57, "polarisation_of_plasmon_and_onset": "in the direction in which the crystal conducts best", "lowest_plasmon_eV": 17.8, "interband_onset_eV": null, "reflectance_percent": {"450 nm": 51, "550 nm": 55, "633 nm": 57, "650 nm": 58}, "permittivity_at_633_nm": {"ε1": -4.3, "ε2": 18}, "interband_ε2": {"0.5 eV": 86, "0.75 eV": 51, "1 eV": 34, "1.25 eV": 27, "1.5 eV": 25, "2 eV": 17, "3 eV": 9.7, "5 eV": 6.6}, "plasmonic_quality_−ε1/ε2_at_633_nm": 0.24, "colour_CIELAB": {"L*": 79, "a*": 0, "b*": 3, "C*": 3}, "sunlight_absorbed_by_an_opaque_piece_percent": 39, "daylight_through_a_10_nm_film_percent": 27, "width_of_hyperbolic_range_eV": 0.0, "absorption_of_a_small_sphere_in_water_um2_per_um3": {"400 to 700 nm": 20, "700 to 1350 nm": 5.1}, "mean_interband_ε2_from_800_to_2500_nm": 40}, "structure": {"cell": {"a": 7.284, "b": 10.615, "c": 4.337, "beta": 105.09}, "sites": [["Pd", "4g", 0, 0.241, 0], ["Pd", "4i", 0.3726, 0, 0.1815], ["Pd", "8j", 0.194, 0.1287, 0.5894], ["Al", "2a", 0, 0, 0], ["P", "4h", 0, 0.3227, 0.5]], "relaxed_in": "r²SCAN", "starting_structure": "a calculated one from the Alexandria database"}, "ground_state": {"method": "r²SCAN", "program": "dft", "energy_above_hull_meV_per_atom": 50, "magnetic_order": "none"}, "notes_on_the_results": {"notes": ["The free electrons' plasma energy is 3.93 eV (4.2 at 29° from c, 4.0 along b and 3.6 at 44° from a). The plasmon is given for light polarised in the direction in which the crystal conducts best. That polarisation's ε₁ first rises through zero at 4.17 eV, but with an ε₂ of 7.0 that is too damped to count as a plasmon. The lowest zero that is sharp, or has little loss, is the plasmon at 17.80 eV.", "For light polarised in the direction in which the crystal conducts best, the ε₂ of the transitions between bands is already over 1 at 0.3 eV, the lowest energy that is looked at, so no onset is given. A clear window, in which it stays under 1 just above the plasmon, is looked for only where the plasmon lies under 5 eV.", "At 633 nm, depending on the polarisation, the reflectance runs from 56 to 59%, a contrast of 3 points.", "The absorption of a small sphere of it in water has no strong, clear peak between 0.5 and 5 eV, but rises to 62 μm² per μm³ by 5 eV. The sphere's plasmon needs ε₁ near −3.5 and a small ε₂.", "From 4.47 eV to 6.12 eV, ε₁ is negative for one polarisation and positive for another, and that is the widest of several such stretches. But to count as hyperbolic it has to be larger in size than ε₂ in both, and no such range is 0.05 eV wide. Within that stretch it comes nearest at 5.12 eV, where ε is −0.87 + 6.9i along b and 0.98 + 6.1i at 25° from c."]}, "run_times": {"this_property": ["r²SCAN single point with independent-particle optics (11 atoms, 360 k-points, 180-point k-mesh for the optics, 171 bands, k·p interpolation between the k-points): 58 s on 16 vCPUs (AMD EPYC)."]}}